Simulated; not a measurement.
{"formula": "La2Ir4InGe3", "space_group": "P-4m2", "property": "plasma frequency and Fermi velocity", "method": {"name": "r²SCAN", "program": "The DFT code and BoltzTraP2 26.3.1", "known_error": "In our tests on 28 metals, its plasma frequencies missed the measured ones by 13% in the median and were mostly too high, most of all in the magnets Fe and FeSn, at 1.7 and 2.6 times the measured."}, "notes": ["BoltzTraP2 interpolated the bands from 115 irreducible k-points. The sums over the Fermi surface are at 300 K, without spin–orbit coupling. The plasma frequency is Drude's, unscreened. All electrons are taken to have one mean free path λ, which isn't calculated. Correlations that make electrons heavier are left out."], "values": {"plasma_frequency_eV": 3.78, "rms_fermi_velocity_1e5_m_per_s": 4.21, "resistivity_times_mean_free_path_1e-16_ohm_m2": 15.5, "lowest_plasma_frequency_eV": 2.98, "highest_plasma_frequency_eV": 4.13, "resistivity_times_mean_free_path_along_best_axis_1e-16_ohm_m2": 13.4, "resistivity_times_mean_free_path_along_worst_axis_1e-16_ohm_m2": 22.8}, "structure": {"cell": {"a": 4.274, "c": 10.617}, "sites": [["La", "2g", 0, 0.5, 0.2467], ["Ir", "1a", 0, 0, 0], ["Ir", "1b", 0.5, 0.5, 0], ["Ir", "2g", 0, 0.5, 0.6461], ["In", "1c", 0.5, 0.5, 0.5], ["Ge", "1d", 0, 0, 0.5], ["Ge", "2g", 0, 0.5, 0.8763]], "relaxed_in": "r²SCAN", "starting_structure": "a calculated one from the Alexandria database"}, "ground_state": {"method": "r²SCAN", "program": "dft", "energy_above_hull_meV_per_atom": 27, "magnetic_order": "none"}, "notes_on_the_results": {"notes": ["The plasma frequency is 4.13 eV in the ab plane and 2.98 along c, with a root mean square of 3.78. On their own k-mesh, these sums have 0.60 states per eV and atom at the Fermi level.", "The resistivity times λ is 13.4 × 10⁻¹⁶ Ω m² in the ab plane and 22.8 along c, with a harmonic mean of 15.5."]}, "run_times": {"this_property": ["r²SCAN single point with band energies (10 atoms, 256 k-points, bands at 50 k-points): 30 s on 4 vCPUs (AMD EPYC).", "r²SCAN single point with band energies, 2 runs (10 atoms, 256 k-points): 14 s (bands at 115 k-points) and 25 s (bands at 320 k-points) on 16 vCPUs (AMD EPYC).", "BoltzTraP2, band interpolation and Boltzmann transport, 2 runs (10 atoms, 7 bands): 3 s (50 irreducible k-points) and 4 s (115 irreducible k-points) on 4 vCPUs (AMD EPYC).", "Together these used 13 vCPU-minutes."]}}